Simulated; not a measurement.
{"kind": "the pinning of a ferroelectric domain wall by a point defect", "material": "AlN", "phase": "wurtzite (P6₃mc), whose non-polar parent has flat hexagonal layers. That phase is assumed, and needn't be the stable one, nor switch in practice", "condition": "on its own relaxed lattice", "wall": "180° wall on (11-20), the armchair inversion boundary", "defect": "Sc in place of Al paired with Sc in place of Al, neutral", "site": "at (0.333, 0.667, 0) and (−0.333, 0.333, −0.5) of the non-polar parent's cell", "method": "Plane-wave PAW DFT at 0 K, with no applied field and no zero-point energy, in our DFT code, whose builds are named with the runs below. The main method is r²SCAN+rVV10, on whose forces the structures were relaxed. The periodic cell has 240 sites and two walls, and is 23 Å long. Its vectors are held at the clean cell's, midway through a step. The defect repeats every 9.9 Å along the wall, one to 107 Å², and every energy is for that area. One wall was put at 6 places, 1.6 Å apart. At each, the defect began on its own site, wherever the switching had carried that, and its diffusion wasn't searched. Deep in a domain the defect lies 7.8 Å or more from either wall. Each time DFT relaxed it, the learned potential PET-MAD then relaxed 11 shaken copies, and DFT tried the lowest other forms that it found, and those from the wall's other places, if any. A wall's stated distance leaves out any slide or lean of under a fifth of a step. At its lowest place, the host's moves and any empty site count from a clean cell whose wall lies only about there, which can shift them by 0.1 Å or more. A climbing elastic band joins each place to the next. It began on the clean wall's path, and on another too where PET-MAD found a lower one from other orders of the moving rows. The wall was held flat, so that all the rows of atoms in one plane reverse together, and PET-MAD proposed the band's steps. A wall that moves row by row meets lower barriers. The values in r²SCAN, PBEsol, LDA and HSE06 are single points on the main method's structures, stretched to each one's own lattice, which tend to agree better than separate relaxations would. Our DFT code's energies are on a shifted 2×2×1 k-mesh, at a cutoff of 540 eV (510 in HSE06). Its search for lower electronic states was on for each of those points, which were closed shells, without spin.", "numerical_checks": "For 55 cases in AlN, GaN and ZnO, a cell of 1.5 or 2 times the area, with longer columns, changed 54 bindings by 0.012 eV on average (7% of their mean size, and 0.15 eV at most, though some under 0.04 eV rose by half or more), and one by 0.22 eV, or 46% (GaN's N vacancy with a charge of +3, which took another form in the wider cell). But the barrier through the defect, less the clean wall's, fell in 46 of the 47 that have one, on average by about 100% of its mean size, and in nine enough to change its sign. For three defects in PbTiO₃, at 2.25 times the area, those two changes were 27% and 87%. For six at HfO₂'s Pbca wall, at twice the area, they were 7% and 104%, and for a charged vacancy the second changed sign. At another of HfO₂'s (010) walls three bindings fell by 8 to 38%, most for a charged vacancy that had held the wall partway through a step. So barriers, and such bindings, hold only for the cell that is named. Other walls of fluorites, and the niobates, hadn't been compared so. In 16 cases VASP's bindings on the same structures differed by 4% on average. Three times as many shaken copies changed none of 15 defects in AlN, HfO₂ and PbTiO₃ by over 1 meV, but shakes can miss a lower form altogether. Only fluorites can have had such starts, and the method says if they did. ", "series": ["The 180° wall on (11-20), the armchair inversion boundary, in AlN, on its own relaxed lattice, with a defect at (0.333, 0.667, 0) and (−0.333, 0.333, −0.5) of the non-polar parent's cell, in a supercell of 240 sites, changing the defect"], "lab_check": "No measured barrier or binding energy was found, nor any directly measured wall energy, so those are unchecked. The main method met five of six marks on walls' structure and gap, which were set beforehand. At GaN's (10-10) wall one domain's Ga layers lie 7.5 pm along c from the other's N layers, against a measured 8 ± 1 (7% less), and the wall expands by 4.7 pm, against 0 ± 4, which is the miss (1.7% of the planes' spacing; Labat et al., doi:10.1021/acsnano.5b03857). That plane is lower than (11-20), as is seen. The gap there is unchanged within 0.4%, where luminescence suggests a fall of 0.55% (arXiv:1607.04036). That met its mark only barely, so small changes of a gap shouldn't be trusted. In GaN with 31% Sc, the steps between facing columns are 2% larger for the metals, and 15% smaller for N, than those imaged in a film that its authors modelled at that share (arXiv:2312.08645).", "frame": "The wall lies in the xy plane, with the domain A above it and B below, and a step moves it upwards, so that B grows. From the non-polar parent, A's cations are shifted against its anions towards +x, and B's towards −x, and at a 90° wall both towards +z as well. A row is a line of atoms along x.", "meanings": "The binding energy is how far the lowest of the wall's places lies below the defect deep in the domain that it prefers. It's about zero or negative for a defect that repels the wall. The highest climb is the largest rise from any place to a later one as the wall passes, where steps beyond those calculated are taken to have the clean barrier.", "binding_energy_eV": {"r²SCAN+rVV10": 0.11, "r²SCAN": 0.103, "PBEsol": 0.123, "LDA": 0.133, "HSE06": 0.118}, "energy_deep_in_B_less_that_deep_in_A_eV": {"r²SCAN+rVV10": 0.0, "r²SCAN": 0.0, "PBEsol": 0.0, "LDA": 0.0, "HSE06": 0.0}, "clean_wall's_barrier_eV": {"r²SCAN+rVV10": 2.042, "r²SCAN": 2.048, "PBEsol": 1.873, "LDA": 1.946, "HSE06": 2.017}, "highest_climb_to_pass_the_defect_upwards_and_downwards_eV": {"r²SCAN+rVV10": [2.171, 2.152], "r²SCAN": [2.168, 2.15], "PBEsol": [2.015, 1.996], "LDA": [2.099, 2.078], "HSE06": [2.151, 2.134]}, "agreement": "The methods agree on the sign of the defect's binding energy to the wall, and span 23% of the largest value. The methods agree on the sign of the highest climb to pass the defect, in the harder direction, less the clean wall's barrier, and span 22% of the largest value.", "as_the_wall_passes": {"states": ["defect deep in A", "wall 3.1 Å below the pair's middle", "top of band 1", "wall 1.6 Å below the pair's middle", "top of band 2", "wall 0.0 Å below the pair's middle", "top of band 3", "wall 1.6 Å above the pair's middle", "top of band 4", "wall 3.1 Å above the pair's middle", "top of band 5", "wall 4.7 Å above the pair's middle", "defect deep in B"], "energies_eV": {"r²SCAN+rVV10": [0.0, 0.019, 1.998, -0.11, 1.714, -0.093, 1.714, -0.11, 1.997, 0.019, 2.061, -0.018, 0.0], "r²SCAN": [0.0, 0.018, 2.008, -0.102, 1.731, -0.08, 1.732, -0.103, 2.008, 0.018, 2.065, -0.018, 0.0], "PBEsol": [0.0, 0.014, 1.817, -0.122, 1.542, -0.123, 1.542, -0.122, 1.817, 0.014, 1.892, -0.014, 0.0], "LDA": [0.0, 0.015, 1.883, -0.128, 1.599, -0.133, 1.599, -0.128, 1.883, 0.015, 1.967, -0.015, 0.0], "HSE06": [0.0, 0.016, 1.965, -0.118, 1.676, -0.102, 1.676, -0.118, 1.965, 0.016, 2.033, -0.016, 0.0]}}, "in_r²SCAN+rVV10": {"clean_wall_energy_mJ_per_m2": 299, "single_domain": {"lattice_Å": {"a": 3.104, "c": 4.973}, "change_of_polarisation_as_the_wall_passes_by_Berry_phases_µC_per_cm2": 269.7}, "deep_in_A": {"Sc in place of Al": {"distances_to_the_nearest_counter_ions_Å": [2.03, 2.04, 2.04, 2.08, 3.05], "Bader_charge": 1.88}, "the second Sc in place of Al": {"distances_to_the_nearest_counter_ions_Å": [2.03, 2.03, 2.05, 2.06, 2.84], "Bader_charge": 1.88}, "from_the_first_part_to_the_second_Å": [-2.58, -0.92, -1.61], "furthest_move_of_a_host_atom": "N, by 0.21 Å"}, "deep_in_B": {"Sc in place of Al": {"distances_to_the_nearest_counter_ions_Å": [2.03, 2.03, 2.05, 2.06, 2.84], "Bader_charge": 1.88}, "the second Sc in place of Al": {"distances_to_the_nearest_counter_ions_Å": [2.03, 2.04, 2.04, 2.08, 3.05], "Bader_charge": 1.88}, "from_the_first_part_to_the_second_Å": [-2.58, -0.92, -1.61], "furthest_move_of_a_host_atom": "N, by 0.21 Å"}, "at_the_lowest_of_the_wall's_places": {"Sc in place of Al": {"distances_to_the_nearest_counter_ions_Å": [2.02, 2.04, 2.05, 2.09, 3.03], "Bader_charge": 1.88}, "the second Sc in place of Al": {"distances_to_the_nearest_counter_ions_Å": [2.01, 2.04, 2.05, 2.1, 2.69], "Bader_charge": 1.88}, "from_the_first_part_to_the_second_Å": [-2.66, -0.91, -1.58], "furthest_move_of_a_host_atom": "N, by 0.22 Å"}}, "from_the_last_filled_level_to_the_first_empty_one_on_the_k-mesh_deep_in_A_deep_in_B_and_at_the_lowest_place_eV": {"r²SCAN+rVV10": [4.9, 4.91, 4.9], "HSE06": [5.87, 5.87, 5.87], "with_the_walls_and_no_defect": {"r²SCAN+rVV10": 5.43, "HSE06": 6.19}}, "structure_in_r²SCAN+rVV10": {"about": "The atoms within 3.9 Å of the first-named part of the defect at the lowest of the wall's places, in Å from it.", "atoms": ["Sc 0.000 0.000 0.000", "N -0.562 -0.974 -1.678", "N -0.585 1.953 0.022", "N -0.580 -0.969 1.711", "N 2.085 -0.009 0.014", "N -3.023 0.089 0.179", "Al -2.457 1.864 0.051", "Al -2.457 -0.907 1.657", "Al 0.043 -2.698 -1.545", "Al 2.567 1.806 0.018", "Al 0.043 2.751 -1.531", "Al 2.559 -0.910 1.597", "Al 2.603 -0.932 -1.520", "Al 0.052 2.727 1.594", "Al 0.048 -2.718 1.612", "Al 0.049 -0.009 3.177", "Sc -2.663 -0.915 -1.576", "Al -0.655 0.032 -3.235", "N -0.528 -3.580 0.024", "N -0.047 1.790 -3.157", "N -0.536 1.790 3.131", "N 1.962 2.694 -1.515", "N 1.988 -2.688 -1.524", "N 1.951 2.686 1.577", "N 1.947 -2.695 1.583", "N 1.949 -0.004 3.137"]}, "run_times": ["r²SCAN+rVV10 relaxation of the unit cell in our DFT code, with starts or steps proposed by the learned potential PET-MAD, and its Berry phases (4 atoms): 26 s on 8 vCPUs (AMD EPYC).", "r²SCAN+rVV10 relaxations and elastic bands of a clean wall in our DFT code, with starts or steps proposed by the learned potential PET-MAD (60 atoms): 322 s on 8 vCPUs (AMD EPYC).", "r²SCAN+rVV10 single points in our DFT code, with a search for lower electronic states (60 atoms): 61 s on 8 vCPUs (AMD EPYC).", "r²SCAN+rVV10 relaxations and elastic bands of the clean wall in the defect's cell, in our DFT code, with starts or steps proposed by the learned potential PET-MAD (240 atoms): 3,493 s on 16 vCPUs (AMD EPYC).", "r²SCAN+rVV10 relaxations of the defect with the wall at one place, in our DFT code, with starts or steps proposed by the learned potential PET-MAD, 8 runs (240 atoms): 143 to 320 s each on 16 vCPUs (AMD EPYC).", "r²SCAN+rVV10 relaxations in our DFT code, where the defect's forms at the wall's places differed, from each other's: 10 s on 16 vCPUs (AMD EPYC).", "r²SCAN+rVV10 elastic bands of one step of the wall, in our DFT code, with starts or steps proposed by the learned potential PET-MAD, 5 runs (240 atoms): 963 to 1,978 s each on 16 vCPUs (AMD EPYC, Intel Xeon).", "r²SCAN+rVV10 single points in our DFT code, with a search for lower electronic states, 2 runs (240 atoms): 378 to 1,893 s each on 16 vCPUs (AMD EPYC).", "r²SCAN relaxation of the unit cell in our DFT code, with starts or steps proposed by the learned potential PET-MAD, and its Berry phases (4 atoms): 22 s on 8 vCPUs (AMD EPYC).", "r²SCAN single points in our DFT code, with a search for lower electronic states, 2 runs (240 atoms): 807 to 1,769 s each on 16 vCPUs (AMD EPYC, Intel Xeon).", "PBEsol relaxation of the unit cell in our DFT code, with starts or steps proposed by the learned potential PET-MAD, and its Berry phases (4 atoms): 20 s on 8 vCPUs (AMD EPYC).", "PBEsol single points in our DFT code, with a search for lower electronic states, 2 runs (240 atoms): 165 to 394 s each on 16 vCPUs (AMD EPYC).", "LDA relaxation of the unit cell in our DFT code, with starts or steps proposed by the learned potential PET-MAD, and its Berry phases (4 atoms): 17 s on 8 vCPUs (AMD EPYC).", "LDA single points in our DFT code, with a search for lower electronic states, 2 runs (240 atoms): 189 to 470 s each on 16 vCPUs (AMD EPYC).", "HSE06 relaxation of the unit cell in our DFT code, with starts or steps proposed by the learned potential PET-MAD (4 atoms): 19 s on 8 vCPUs (AMD EPYC).", "HSE06 single points in our DFT code, with a search for lower electronic states, 2 runs (240 atoms): 85 to 155 s each on one H200."]}